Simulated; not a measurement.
{"formula": "KRe2O4F7", "space_group": "P2/c", "property": "band gap", "method": {"name": "HSE06, without phonons or spin–orbit coupling, but for the values that name the coupling", "program": "dft"}, "notes": ["The change that spin–orbit coupling makes to the gap is from HSE06 made self-consistent with it.", "Coordinates of k are in the reciprocal axes of the conventional cell."], "structure": {"cell": {"a": 5.413, "b": 4.932, "c": 14.883, "beta": 105.39}, "sites": [["K", "2e", 0, 0.1629, 0.25], ["Re", "4g", 0.3737, 0.2563, 0.6085], ["O", "4g", 0.2502, 0.3907, 0.5028], ["O", "4g", 0.3615, 0.0926, 0.9032], ["F", "2f", 0.5, 0.8989, 0.25], ["F", "4g", 0.1183, 0.3799, 0.6682], ["F", "4g", 0.1736, 0.0564, 0.0941], ["F", "4g", 0.4501, 0.4386, 0.3351]], "relaxed_in": "r²SCAN+rVV10", "starting_structure": "a measured one from the Crystallography Open Database"}, "values": {"band_gap_eV": 4.8, "gap_type": "direct", "valence_top_at": "zone-boundary point k = (0, 0.5, 0)", "conduction_bottom_at": "zone-boundary point k = (0, 0.5, 0)", "least_direct_gap_eV": 4.8, "band_gap_with_spin_orbit_eV": 4.73, "least_direct_gap_with_spin_orbit_eV": 4.73}, "ground_state": {"method": "r²SCAN+rVV10", "program": "dft", "energy_above_hull_meV_per_atom": 0, "band_gap_eV": 3.57, "band_gap_with_spin_orbit_eV": 3.5, "magnetic_order": "none"}, "notes_on_the_results": {"notes": ["The remaining notes are on the crystal's structure and ground state.", "Its volume ends 8% smaller than in the measured structure from which it began. The calculation leaves out thermal and zero-point expansion."], "on_the_method": {"known_error": "In our tests on 35 oxides of early transition metals to which it gave over 4 eV, HSE06's gap was always wider than the measured one, mostly an edge of absorption, by 1.0 eV on average."}}, "run_times": {"this_property": ["HSE06 single point with band energies (28 atoms, 18 k-points, bands at 6 k-points): 48 s on 16 vCPUs (AMD EPYC).", "HSE06 single point (28 atoms, 12 k-points): 21 s on 16 vCPUs (AMD EPYC).", "HSE06+SOC single point (28 atoms, 12 k-points): 1.7 min on 16 vCPUs (AMD EPYC).", "Together these used 46 vCPU-minutes."]}}